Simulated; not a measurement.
{"formula": "WMnPd6", "space_group": "P4/mmm", "property": "relaxed structure and formation energy", "method": {"name": "r²SCAN", "program": "dft", "known_error": "On magnetic metals in our tests, it missed measured formation enthalpies by 0.08 eV per atom and volumes by 2% on average. Its competing phases and elements may have used any of our builds. Put on one zero, their energies agreed within 0.13 meV per atom in nine of ten, but about one magnetic run in fifty ended in another state."}, "notes": ["A learned potential took the relaxation's first steps, and DFT finished it. No distortion of lower symmetry was looked for, except any that an order of spins or orbitals brings, so the crystal may be unstable against one.", "The values with spin–orbit coupling rest on a further run, with no atom moved and the spins started along c. All the others leave it out.", "The hull is built from a list of measured and predicted phases of these elements, in the same method. Most of those were relaxed by a learned potential and then loosely by DFT, which in a few left the potential's cell as it was.", "In our tests the cohesive energies of 22 transition metals missed by 0.4 eV per atom on average, and a compound carries its elements' errors in proportion.", "The states at the Fermi level are averaged over about 0.1 eV.", "A label such as Pd1 counts that element's sites, in the structure's order.", "The formation energy is relative to bcc W, antiferromagnetic δ-Mn (lower in r²SCAN than its usual form) and fcc Pd (ferromagnetic in r²SCAN, unlike the real metal; the moments lower that metal by about 10 meV per Pd atom).", "Our list of phases has no other structure of this formula, so none was compared.", "r²SCAN can give a metal moments that are too large, or that the real one lacks, and can choose the wrong order."], "values": {"formation_energy_eV_per_atom": -0.215, "energy_above_hull_meV_per_atom": 16, "cohesive_energy_eV_per_atom": 4.69, "band_gap_eV": 0.0, "states_at_fermi_level_per_eV_per_atom": 0.3, "unenhanced_sommerfeld_coefficient_mJ_per_K2_per_mol_of_atoms": 0.72, "density_g_per_cm3": 12.23, "volume_Å3_per_atom": 14.88, "magnetic_order": "ferromagnetic", "kind_of_order_is_decided_in_this_method": true, "net_moment_μB_per_formula_unit": 5.15, "formation_energy_with_spin_orbit_eV_per_atom": -0.21, "band_gap_with_spin_orbit_eV": 0.0, "states_at_fermi_level_with_spin_orbit_per_eV_per_atom": 0.32, "dimensions_of_bonding": 3, "is_polar": false, "nearest_neighbours_Å": {"Pd–Pd": 2.72, "W–Pd": 2.72, "Mn–Pd": 2.76}, "neighbours": {"W": "12 Pd (8 at 2.72 and 4 at 2.76 Å) [cuboctahedron]", "Mn": "12 Pd (4 at 2.76 and 8 at 2.81 Å) [cuboctahedron]", "Pd1": "8 Pd at 2.72 Å and 4 W at 2.76 Å [cuboctahedron]", "Pd2": "4 Mn at 2.76 Å and 8 Pd at 2.81 Å [cuboctahedron]", "Pd3": "2 W at 2.72 Å, 8 Pd (2 at 2.72, 4 at 2.76 and 2 at 2.81 Å) and 2 Mn at 2.81 Å [cuboctahedron]"}, "shortest_distances_of_other_pairs_Å": {"W–W": 3.9, "Mn–Mn": 3.9, "W–Mn": 3.92}, "lowest_mixture_of_other_formulas": [{"formula": "WPd8", "space_group": "I4/mmm", "share_of_atoms": 0.562, "formation_energy_eV_per_atom": -0.107, "structure_is_from": "Alexandria"}, {"formula": "MnPd2", "space_group": "Pnma", "share_of_atoms": 0.375, "formation_energy_eV_per_atom": -0.454, "structure_is_from": "the Materials Project"}, {"formula": "W", "share_of_atoms": 0.062}], "energy_above_that_mixture_meV_per_atom": 16}, "structure": {"cell": {"a": 3.9, "c": 7.83}, "sites": [["W", "1a", 0, 0, 0], ["Mn", "1b", 0, 0, 0.5], ["Pd", "1c", 0.5, 0.5, 0], ["Pd", "1d", 0.5, 0.5, 0.5], ["Pd", "4i", 0, 0.5, 0.2418]], "relaxed_in": "r²SCAN", "before_relaxation": {"source": "a calculated one from the Alexandria database", "space_group": "P4/mmm", "cell": {"a": 3.933, "c": 7.878}, "sites": [["W", "1a", 0, 0, 0], ["Mn", "1b", 0, 0, 0.5], ["Pd", "1c", 0.5, 0.5, 0], ["Pd", "1d", 0.5, 0.5, 0.5], ["Pd", "4i", 0, 0.5, 0.2428]]}}, "run_times": {"relaxation_and_ground_state": ["The learned potential PET-OMat, first guess at the structure, which DFT may not use (8 atoms): 11 s on 4 vCPUs (AMD EPYC).", "r²SCAN single point, 10 runs (spin-polarised): from 12 s (8 atoms, 64 k-points) to 42 s (16 atoms, 196 k-points, light settings) on 4 vCPUs (AMD EPYC), summing to 4.2 min.", "r²SCAN single point, 4 runs (spin-polarised): from 13 s (16 atoms, 192 k-points, light settings) to 59 s (32 atoms, 96 k-points, light settings) on 16 vCPUs, summing to 1.9 min.", "r²SCAN relaxation (8 atoms, 294 k-points, spin-polarised, 5 steps): 12 s on 16 vCPUs (AMD EPYC).", "r²SCAN single point with band energies (8 atoms, 800 k-points, bands at 186 k-points, spin-polarised): 17 s on 16 vCPUs (AMD EPYC).", "r²SCAN single point with density of states (8 atoms, 144 k-points, 1,152-point k-mesh for the density of states, spin-polarised): 31 s on 4 vCPUs (AMD EPYC).", "r²SCAN+SOC single point with density of states (8 atoms, 144 k-points, 1,152-point k-mesh for the density of states): 30 s on 16 vCPUs (AMD EPYC).", "Together these used 66 vCPU-minutes."]}}